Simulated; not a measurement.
{"material": "amorphous Fe₇₄B₂₆", "nominal_atomic_percent": {"B": 26.0, "Fe": 74.0}, "how_its_cells_were_made": "The learned potential PET-OMat-S 1.0 cooled 4 melts of about 100 atoms (starting temperature 2400 to 2500 K) at 67 to 69 K/ps, with its pressure corrected to DFT's, to 45% of their starting temperature, and then to 300 K in a few ps. VASP, in r²SCAN at one k-point, with collinear spin from a ferromagnetic start, then relaxed each glass's atoms and volume at 0 K. So fast a quench leaves more disorder than a real glass has, and the composition may really crystallise or unmix.", "cell": "Number 2 of 4. One cell's values scatter about the glass's.", "atoms_in_the_cell": {"B": 26, "Fe": 74}, "structure": {"method": "A learned potential's quench, relaxed in r²SCAN by VASP.", "cubic_cell_side_angstrom": 10.026, "positions_angstrom": {"B": [[1.93, 2.34, 4.91], [1.26, 1.56, 0.59], [6.54, 9.16, 0.01], [1.98, 4.2, 4.82], [5.92, 1.29, 5.24], [3.91, 8.99, 4.86], [8.61, 2.2, 9.94], [0.89, 5.1, 1.76], [2.97, 9.06, 0.45], [3.55, 1.58, 8.37], [0.32, 1.19, 7.61], [4.02, 6.85, 2.48], [5.72, 6.75, 2.08], [7.12, 4.18, 2.88], [8.65, 4.71, 3.9], [1.89, 6.47, 8.01], [9.46, 8.49, 0.46], [7.58, 1.04, 2.76], [7.01, 2.51, 7.89], [5.32, 4.46, 9.47], [9.34, 9.67, 5.32], [6.97, 7.31, 4.9], [1.34, 8.69, 3.07], [5.18, 2.98, 5.45], [4.18, 1.44, 2.66], [7.86, 6.88, 7.73]], "Fe": [[7.92, 8.61, 3.65], [1.87, 9.77, 4.86], [8.86, 4.88, 1.77], [1.88, 5.88, 5.94], [4.73, 3.26, 1.42], [5.63, 4.05, 7.33], [6.21, 6.3, 8.93], [7.46, 6.29, 3.16], [2.18, 3.38, 1.31], [8.06, 4.82, 7.34], [8.47, 2.72, 3.74], [5.21, 7.42, 4.03], [8.08, 8.36, 6.26], [5.95, 2.42, 3.52], [9.73, 0.53, 9.44], [2.11, 1.2, 6.69], [5.39, 1.43, 7.15], [7.18, 0.94, 9.25], [2.66, 7.4, 4.14], [3.44, 9.36, 2.64], [4.93, 8.24, 0.97], [3.92, 1.08, 4.83], [3.27, 3.26, 6.5], [1.95, 1.3, 2.92], [5.77, 0.78, 1.32], [3.53, 3.18, 3.79], [4.17, 5.15, 5.26], [8.18, 9.79, 1.28], [10.01, 1.62, 5.53], [8.96, 6.06, 9.57], [3.47, 7.7, 8.95], [0.89, 4.56, 7.86], [7.43, 3.86, 9.41], [7.43, 7.55, 1.08], [5.15, 5.03, 3.08], [7.38, 2.68, 5.94], [9.78, 0.09, 3.33], [4.16, 5.75, 0.64], [0.15, 9.3, 7.17], [4.67, 9.97, 9.31], [9.63, 1.85, 1.76], [0.96, 7.92, 9.3], [0.75, 3.4, 3.31], [0.29, 7.92, 4.82], [6.05, 8.59, 7.97], [1.77, 5.6, 9.91], [4.18, 7.39, 6.3], [3.77, 5.58, 7.87], [5.69, 9.92, 3.48], [0.47, 5.74, 3.8], [3.3, 1.23, 0.66], [2.06, 8.16, 6.8], [1.56, 2.4, 8.73], [1.07, 9.6, 1.23], [7.3, 2.65, 1.4], [8.31, 8.54, 8.85], [5.35, 2.37, 9.31], [0.04, 3.66, 0.16], [8.64, 6.22, 5.36], [9.79, 4.04, 5.64], [9.93, 6.82, 7.32], [7.72, 0.67, 4.72], [2.05, 0.03, 8.87], [3.41, 3.68, 9.21], [6.71, 4.64, 4.94], [9.89, 7.34, 2.07], [9.12, 2.72, 7.93], [2.68, 5.23, 2.86], [8.12, 0.6, 7.11], [6.23, 6.41, 6.53], [6.55, 5.21, 1.06], [3.85, 9.69, 7.06], [2.27, 7.34, 1.53], [5.91, 9.18, 5.68]]}}, "density": {"method": "The volume that VASP's r²SCAN gave after the learned potential's quench.", "known_error": "Against 31 measured amorphous metals it was 3% high on average, and its root-mean-square error in a change was 9%.", "g_per_cm3": 7.27}}